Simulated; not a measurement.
{"formula": "Na2H4TeO6", "space_group": "C2/c", "property": "spin–orbit splittings at the band edges", "method": {"name": "r²SCAN with spin–orbit coupling", "program": "dft", "known_error": "In our tests on 11 semiconductors with no atom heavier than tellurium, r²SCAN's split-off energies were typically 5% under the measured ones (in Carrier and Wei, arXiv:cond-mat/0403409), while its gaps are usually too narrow, and its spin splittings have had only one test against measurement (Sakano et al., arXiv:1205.3005)."}, "notes": ["The bands, and so the gap, were made self-consistent with spin–orbit coupling, with no atom moved.", "The crystal has an inversion, which with time reversal keeps every level twofold, so no band's spins are split.", "Coordinates of k are in the reciprocal axes of the conventional cell.", "The remaining notes are on the crystal's structure and ground state.", "The gap in r²SCAN+rVV10 is typically 20 to 30% too narrow, by our tests."], "structure": {"cell": {"a": 5.781, "b": 10.113, "c": 8.969, "beta": 94.61}, "sites": [["Na", "4e", 0, 0.1374, 0.25], ["Na", "4e", 0, 0.7987, 0.25], ["H", "8f", 0.0555, 0.3474, 0.0263], ["H", "8f", 0.2399, 0.0525, 0.5239], ["Te", "4e", 0, 0.4781, 0.25], ["O", "8f", 0.1202, 0.3321, 0.1308], ["O", "8f", 0.1263, 0.3954, 0.6275], ["O", "8f", 0.202, 0.0345, 0.6286]], "relaxed_in": "r²SCAN+rVV10", "starting_structure": "a calculated one from the Open Quantum Materials Database"}, "values": {"r²SCAN_gap_without_the_coupling_eV": 3.74, "r²SCAN_gap_with_the_coupling_eV": 3.75, "valence_top_at": "near k = (0.23, 1, 0.32)", "conduction_bottom_at": "Γ", "valence_spin_splitting_meV": 0, "valence_spin_splitting_coefficient_α_eV_Å": 0, "conduction_spin_splitting_meV": 0, "conduction_spin_splitting_coefficient_α_eV_Å": 0}, "ground_state": {"method": "r²SCAN+rVV10", "program": "dft", "energy_above_hull_meV_per_atom": 0, "magnetic_order": "none"}, "notes_on_the_results": {"notes": ["Without the coupling, neither edge is a threefold level that lies clear of the other bands, so no split-off energy is given."]}, "run_times": {"this_property": ["r²SCAN single point (26 atoms, 40 k-points): 13 s on 4 vCPUs (Intel Xeon).", "r²SCAN single point (26 atoms, 180 k-points): 9 s on 16 vCPUs (AMD EPYC).", "r²SCAN single point with band energies, 2 runs (26 atoms, 40 k-points): 10 s (bands at 38 k-points) and 14 s (bands at 86 k-points) on 16 vCPUs (Intel Xeon).", "r²SCAN+SOC single point with band energies (26 atoms, 40 k-points, with a search for the band edges over many further k-points): 27 s on 16 vCPUs (AMD EPYC).", "Together these used 17 vCPU-minutes."]}}